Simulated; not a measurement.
{"formula": "Zr4CoGa", "space_group": "P4/mcc", "property": "magnetic ground state among collinear orders", "method": {"name": "r²SCAN", "program": "dft", "known_error": "On metals of V to Ni other than oxides and halides in our tests, it told rightly whether a magnet has a net moment or is an antiferromagnet in 82 of 96, made strong magnets' net moments 14% too large on average, and gave moments to 13 of 22 that have no magnetic order. Its competing phases and elements may have used any of our builds. Put on one zero, their energies agreed within 0.13 meV per atom in nine of ten, but about one magnetic run in fifty ended in another state."}, "notes": ["The moments are spins alone, and a site's is that within a sphere whose radius is about 0.4 of its atom's shortest bond.", "r²SCAN puts the magnetic metals Cr, Fe and Co too low in energy beside many of their compounds, so one that has been made can seem unstable, most of all where that element is among its competing phases.", "Plain r²SCAN's moments in the antiferromagnetic metals that we tested were about right where the measured ones are large, but 1 to 2 μB too high where those are about 2 μB or less. Plain r²SCAN also gives moments, small or large, to many metals that have no magnetic order."], "caution": "Some of these results are doubtful; see the notes after them.", "values": {"magnetic_order": "antiferromagnetic", "kind_of_order_is_decided_in_this_method": true, "net_moment_μB_per_formula_unit": 0.0, "site_moments_μB": {"Zr": [0.1, -0.1], "Co": [0.54, -0.54]}, "list_of_orders": [{"order": "the ground state's order (spins opposed in none of the Co–Co pairs at 2.72 Å and all at 6.55 Å)", "energy_meV_per_magnetic_atom": -3.1}, {"order": "spins opposed in none of the Co–Co pairs at 2.72 Å and half at 6.55 Å", "energy_meV_per_magnetic_atom": -0.9}, {"order": "parallel spins", "energy_meV_per_magnetic_atom": 0}, {"order": "spins opposed in half of the Co–Co pairs at 2.72 Å and all at 6.55 Å", "energy_meV_per_magnetic_atom": 4.7}, {"order": "spins opposed in all of the Co–Co pairs at 2.72 Å and all at 6.55 Å", "energy_meV_per_magnetic_atom": 15.7}]}, "structure": {"cell": {"a": 6.548, "c": 5.45}, "sites": [["Zr", "8m", 0.1512, 0.3256, 0], ["Co", "2a", 0, 0, 0.25], ["Ga", "2c", 0.5, 0.5, 0.25]], "relaxed_in": "r²SCAN", "starting_structure": "a calculated one from the Alexandria database"}, "ground_state": {"method": "r²SCAN", "program": "dft", "energy_above_hull_meV_per_atom": 51}, "notes_on_the_results": {"notes": ["By their coarse meshes of k-points, the list's energies can be several meV off.", "In a separate calculation of its elastic constants at 0 K, a strain lowered the structure's energy, so it came out mechanically unstable. These values are for it undistorted.", "Spins are parallel out to 5.45 Å, and opposed in all of the Co–Co pairs at 6.55 Å and in all at 7.09 Å. The spins form alternating (110) layers, 4.6 Å apart.", "This is the lowest state found from ten collinear starts. The list's distances and energies, per Co, are from rougher runs with fewer k-points, on the structure relaxed from parallel spins. With the full k-points, and relaxed only where that promised a gain, this state lies 4.2 meV per Co below parallel spins. Relaxing this order promised next to no gain, so its structure is the one to which the parallel start relaxed. The list leaves out further states, from +9.3 up."]}}